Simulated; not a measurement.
{"formula": "CsBaNbS4", "space_group": "P2_1/m", "property": "refractive index and optical absorption", "method": {"name": "r²SCAN+rVV10 by independent particles, moved to HSE06's gap, without excitons, local fields, phonons or spin–orbit coupling", "program": "dft", "known_error": "In our tests on 54 crystals with direct gaps over 1.2 eV, it missed the refractive index measured below the gap by 3% on average, while Abbe numbers were about a quarter too high, and absorption near the edge was often only half the measured."}, "notes": ["The onsets share the error of HSE06's gap. In our tests on 150 semiconductors to which it gave 1 to 4 eV, HSE06 missed the measured gap by 0.3 eV on average, and was up to about 1 eV too narrow in ionic ones.", "Coordinates of k are in the reciprocal axes of the conventional cell.", "The remaining notes are on the crystal's structure and ground state.", "The gap in r²SCAN+rVV10 is typically 20 to 30% too narrow, by our tests."], "caution": "The crystal's structure or ground state is in some doubt; see the notes after the results.", "structure": {"cell": {"a": 7.017, "b": 7.012, "c": 9.679, "beta": 109.16}, "sites": [["Cs", "2e", 0.1864, 0.25, 0.4219], ["Ba", "2e", 0.2744, 0.25, 0.9611], ["Nb", "2e", 0.6893, 0.25, 0.8021], ["S", "2e", 0.8694, 0.25, 0.046], ["S", "2e", 0.9006, 0.25, 0.6678], ["S", "4f", 0.5186, 0.0069, 0.2437]], "relaxed_in": "r²SCAN+rVV10", "starting_structure": "a calculated one from the Alexandria database"}, "values": {"refractive_index_at_long_wavelengths": 2.17, "electronic_permittivity": 4.72, "refractive_index_at_589_nm": 2.3, "refractive_index_at_589_nm_by_polarisation": {"nearly perpendicular to the ab plane": 2.25, "along b": 2.31, "at 8° from a": 2.34}, "birefringence_at_long_wavelengths": 0.072, "birefringence_at_589_nm": 0.092, "abbe_number": 12, "onset_of_direct_absorption_at_1_per_μm_eV": 3.46, "onset_above_band_gap_eV": 0.23, "onset_of_direct_absorption_at_10_per_μm_eV": 3.6, "direct_absorption_at_589_nm_per_μm": 0, "efficiency_of_an_ideal_solar_cell_0.5_μm_thick_by_direct_absorption_percent": 1.5}, "ground_state": {"method": "r²SCAN+rVV10", "program": "dft", "energy_above_hull_meV_per_atom": 23, "magnetic_order": "none"}, "notes_on_the_results": {"notes": ["Every transition is moved up by 0.62 eV, which makes the least direct gap 3.31 eV, as in HSE06. The band gap in HSE06 is 3.23 eV, and without phonons nothing is absorbed between the two.", "The transition across r²SCAN+rVV10's least direct gap, at a point near k = (0.18, 0, −0.08), is forbidden or nearly so: its Kane energy 2|p|²/m is under 0.01 eV. The first transition at that point whose mean Kane energy is 1 eV or more lies 0.26 eV higher.", "Some polarisation reaches 1 per μm at 3.42 eV, and at 3.60 eV all of them do, a spread of 0.18 eV. The first polarisation lies along b and the last at 49° from a, 90° apart.", "Up to 10 eV, the mean ε₂, smoothed by 0.1 eV, has peaks of 5.7 at 4.1 eV, 6.0 at 5.0 eV, 5.5 at 6.4 eV and 4.0 at 8.0 eV.", "The remaining notes are on the crystal's structure and ground state.", "The crystal lies 23 meV per atom above another structure of this formula, one built by analogy with a form of KBaNbS₄, in space group Pnma."]}, "run_times": {"this_property": ["HSE06 single point with band energies (14 atoms, 24 k-points, bands at 6 k-points): 47 s on 16 vCPUs (Intel Xeon).", "r²SCAN+rVV10 single point with independent-particle optics (14 atoms, 36 k-points, 154 bands, k·p interpolation between the k-points): 2.0 min on 4 vCPUs (Intel Xeon).", "r²SCAN+rVV10 single point with independent-particle optics (14 atoms, 36 k-points, 1 k-point for the optics, 53 empty bands): 76 s on 4 vCPUs (Intel Xeon).", "Together these used 26 vCPU-minutes."]}}